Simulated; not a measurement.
{"formula": "AgScV2O7", "space_group": "C2", "property": "second-order optical susceptibility", "method": {"name": "r²SCAN perturbation theory to third order, for the electrons at low frequency with the ions held", "program": "The DFT code, with our own scripts for the figures over directions", "known_error": "In our tests on 17 crystals with gaps over 1.5 eV in r²SCAN, a main entry was typically 15% from the one measured with infrared light and at worst 3 times it, in NaNO₂, and small entries were far rougher."}, "notes": ["The response has local fields but no excitons, and keeps r²SCAN's own gap, which is about 2.1 eV on its k-mesh, though a mesh can miss the band edges.", "d is half of χ⁽²⁾, in Voigt's notation with x along a, y along b and z normal to both. Symmetry, and Kleinman's at low frequency, gives the entries that aren't listed, and all change sign in the inverted crystal.", "A powder's d is Kurtz and Perry's root mean square over orientations, which ignores phase matching. The largest d is a size, without its sign.", "The remaining notes are on the crystal's structure and ground state.", "r²SCAN puts Cu's and Ag's filled d levels too high, so such a compound's gap is typically 0.8 to 1.5 eV too narrow, and can close."], "structure": {"cell": {"a": 7.296, "b": 8.554, "c": 4.951, "beta": 103.48}, "sites": [["Ag", "2a", 0, 0, 0], ["Sc", "2a", 0, 0.6077, 0], ["V", "4c", 0.2082, 0.2661, 0.4141], ["O", "2b", 0, 0.1931, 0.5], ["O", "4c", 0.1252, 0.7846, 0.2859], ["O", "4c", 0.1613, 0.4393, 0.2528], ["O", "4c", 0.2239, 0.635, 0.8028]], "relaxed_in": "r²SCAN", "starting_structure": "a calculated one from the Open Quantum Materials Database"}, "values": {"powder_d_pm_per_V": 4.66, "largest_d_with_pump_and_harmonic_polarised_alike_pm_per_V": 6.65, "light_polarised_for_that_d": "at θ = 64° from z and φ = 128° from x", "d_pm_per_V": {"d14": 4.9, "d22": -4.62, "d23": 1.43, "d16": -0.82}, "refractive_indices_for_light_polarised": {"at θ = 64° from z and φ = 180° from x": 2.097, "along b": 2.1, "at θ = 26° from z and φ = 0° from x": 2.225}, "miller_ratio_pm_per_V": 0.101}, "ground_state": {"method": "r²SCAN", "program": "dft", "energy_above_hull_meV_per_atom": 0, "magnetic_order": "none"}, "notes_on_the_results": {"notes": ["Miller's ratio is the powder's d over the cube of the mean linear susceptibility. The run bounds its own numerical error at 0.02 pm/V in an entry of d."]}, "run_times": {"this_property": ["r²SCAN DFPT Raman tensors and χ⁽²⁾ with their ground state (11 atoms, 80 k-points, further k-points of its own for the field's response): 43 s on 16 vCPUs (AMD EPYC)."]}}